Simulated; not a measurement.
{"material": "amorphous La₅₅Si₃₆Ba₉ oxide", "family": "amorphous high-κ oxides", "design": {"base": "La", "second": "Si", "second_percent": 36, "third": "Ba", "third_percent": 9, "fourth": null, "fourth_percent": 0, "nitrogen": 0}, "nominal_atomic_percent": {"Ba": 3.42, "La": 20.87, "O": 62.05, "Si": 13.66}, "method": "One cell of this glass, which learned potentials quenched from the melt and DFT then relaxed. One cell's values scatter about the glass's. Springs kept the hot anions from pairing. So fast a quench leaves more disorder than a real glass has, and the composition may really crystallise or unmix. VASP then calculated the cells in r²SCAN+rVV10 at one k-point, without spin. A cell counts as relaxed if no force is over 0.15 eV/Å. A learned potential proposes how the ions follow a strain or a field, and directions in which it slides are pinned. That can leave one cell's modulus a fifth too high. The moduli are Voigt's averages, an upper bound. Neighbours are counted within 1.32 times the cation's usual distance to its three nearest anions, and their means are over the cations. The mean bond length averages each kind of bond's median. The formation energy is from the elements' crystals and molecules, whose runs had their own cutoff and k-meshes, with no correction. The electrons' responses are plain r²SCAN's. The spectrum is of independent electrons on a finer mesh, with the empty bands raised by HSE06's shift. Tauc's line is fitted where α is 30,000 to 200,000 per cm, and no gap is given where it ends well below the cells' lowest transitions. The index is at 633 nm, from ε∞ in a finite field, with that spectrum's dispersion.", "check_against_measurements": {"summary": "Against measurements on dense films and bulk glasses of oxides and oxynitrides, this method's mean error, and its root-mean-square error in a change, were: density 1% low and 5% (45 cases); Young's modulus 18% low and 21% (29 cases); index 1% high and 3% (34 cases); dielectric constant κ 3% low and 37% (76 cases); Tauc gap 13% low and 23% (31 cases, and 1 with no value). Over amorphous materials of all sorts, they were 1% high and 2% for 50 bond lengths, and 1% high and 13% for 53 coordination numbers. No formation energy or thermal conductivity was compared.", "properties": {"density": {"bar": "met", "least_change_taken_as_resolved": "12%"}, "Young's modulus": {"bar": "missed, with an error in a change of 21% (23% among films), against a bar of 11% and 64% for predicting no change", "least_change_taken_as_resolved": "26%"}, "refractive index": {"bar": "missed, with an error in a change of 4.1% among films, against a bar of 3.5% and 19% for predicting no change", "least_change_taken_as_resolved": "7%"}, "dielectric constant κ": {"bar": "missed, with an error in a change of 37% (45% among films), against a bar of 15% and 90% for predicting no change", "least_change_taken_as_resolved": "57%"}, "Tauc gap": {"bar": "missed, with an error in a change of 23%, against a bar of 9% and 39% for predicting no change", "least_change_taken_as_resolved": "26%"}, "mean bond length": {"bar": "missed, with an error in a change of 2.7% among films, against a bar of 2% and 22% for predicting no change", "least_change_taken_as_resolved": "4%"}, "mean coordination number": {"bar": "missed, with an error in a change of 13% (15% among films), against a bar of 10% and 69% for predicting no change", "least_change_taken_as_resolved": "17%"}}}, "known_limit": "In the comparison with measurements, five of nine films with much La or Zr had a calculated κ of 1.6 to 1.8 times the measured one, though two of LaLuO₃ had a third too little. So a rise in κ that comes from adding either may not be real.", "atoms_in_the_cell": {"Ba": 4, "La": 20, "O": 60, "Si": 13}, "density_g_per_cm3": 5.2, "youngs_modulus_gpa": 79.375, "mean_coordination": 6.108, "mean_bond_length_angstrom": 2.351, "formation_energy_ev_per_atom": -3.508, "static_dielectric_constant": 18.65, "refractive_index": 1.874, "tauc_gap_ev": 5.725, "bulk_modulus_gpa": 67.621, "shear_modulus_gpa": 30.427, "electronic_dielectric_constant": 3.433, "hse06_gap_between_levels_at_gamma_ev": 5.206, "failures": [], "structure_from_the_learned_potential": {"cubic_cell_side_angstrom": 11.444, "positions_angstrom": {"Ba": [[10.049, 4.145, 4.651], [2.257, 5.403, 1.725], [4.777, 0.215, 6.534], [3.47, 3.606, 9.054]], "La": [[8.505, 6.713, 8.163], [7.586, 7.463, 4.602], [10.465, 4.12, 9.529], [4.691, 7.302, 8.204], [9.18, 10.801, 3.004], [9.307, 1.132, 7.469], [1.169, 6.147, 6.897], [3.231, 3.068, 4.686], [1.563, 1.291, 2.041], [0.955, 9.357, 1.414], [6.963, 3.844, 7.056], [3.144, 11.292, 10.398], [0.172, 8.842, 9.261], [5.065, 0.03, 2.597], [0.832, 10.966, 5.273], [7.672, 2.137, 0.603], [3.666, 8.463, 4.093], [8.048, 9.701, 10.465], [6.287, 5.527, 10.859], [9.548, 6.61, 0.892]], "O": [[2.461, 8.985, 10.892], [8.575, 8.473, 6.45], [9.519, 10.077, 8.336], [4.696, 1.189, 9.199], [1.117, 3.85, 5.702], [2.866, 2.008, 11.395], [4.99, 4.34, 5.761], [5.535, 1.748, 4.461], [5.171, 7.119, 5.618], [7.199, 10.039, 1.605], [7.066, 8.16, 9.191], [4.254, 4.227, 0.097], [6.799, 4.34, 1.399], [4.249, 6.985, 10.737], [3.203, 5.676, 7.68], [8.36, 5.86, 2.986], [9.463, 0.271, 0.651], [4.162, 9.756, 8.357], [11.251, 8.936, 6.806], [7.479, 1.091, 2.88], [5.813, 8.134, 2.855], [11.26, 4.828, 0.387], [4.993, 10.225, 4.393], [2.765, 9.819, 6.109], [5.874, 5.58, 3.628], [3.047, 7.869, 1.658], [0.476, 3.501, 2.614], [5.033, 9.18, 0.498], [10.982, 6.449, 8.621], [9.745, 10.778, 5.707], [9.218, 3.558, 7.674], [10.25, 8.606, 11.232], [3.449, 2.961, 2.292], [0.116, 7.126, 2.195], [2.407, 0.94, 4.192], [7.251, 7.62, 0.611], [11.4, 11.151, 2.928], [9.796, 8.483, 3.522], [7.988, 5.724, 6.036], [6.887, 1.414, 7.826], [0.055, 1.564, 6.552], [7.415, 3.568, 3.867], [2.68, 2.118, 6.885], [5.338, 1.776, 0.893], [11.281, 2.225, 0.423], [9.384, 3.476, 1.746], [8.143, 1.765, 5.402], [11.225, 6.511, 4.818], [1.701, 10.643, 8.48], [6.613, 2.976, 9.924], [0.92, 3.567, 8.265], [3.33, 5.789, 4.262], [1.069, 8.757, 3.914], [2.169, 8.087, 8.032], [10.075, 1.447, 9.776], [0.506, 11.264, 11.154], [6.27, 5.518, 8.508], [8.695, 5.539, 10.39], [7.047, 0.402, 10.304], [2.919, 10.905, 1.523]], "Si": [[11.251, 7.687, 3.729], [2.676, 9.592, 7.715], [7.114, 4.823, 2.881], [3.701, 8.201, 0.196], [1.153, 2.714, 6.891], [4.82, 5.688, 4.901], [4.067, 2.781, 0.778], [7.117, 1.996, 4.195], [10.918, 3.559, 1.348], [10.676, 0.836, 11.149], [6.285, 1.474, 9.347], [9.748, 9.527, 6.77], [6.334, 8.66, 1.449]]}}, "structure_relaxed_by_dft": {"cubic_cell_side_angstrom": 11.411, "positions_angstrom": {"Ba": [[10.025, 4.113, 4.664], [2.26, 5.398, 1.734], [4.787, 0.208, 6.517], [3.492, 3.623, 8.993]], "La": [[8.492, 6.677, 8.124], [7.554, 7.44, 4.584], [10.46, 4.097, 9.527], [4.685, 7.289, 8.181], [9.149, 10.78, 3.018], [9.292, 1.129, 7.452], [1.156, 6.151, 6.851], [3.226, 3.063, 4.672], [1.56, 1.289, 2.034], [0.932, 9.329, 1.409], [6.948, 3.813, 7.023], [3.108, 11.273, 10.359], [0.174, 8.795, 9.239], [5.032, 0.051, 2.589], [0.847, 10.933, 5.268], [7.666, 2.128, 0.594], [3.65, 8.446, 4.07], [8.021, 9.664, 10.446], [6.267, 5.501, 10.817], [9.514, 6.571, 0.893]], "O": [[2.426, 8.953, 10.851], [8.519, 8.47, 6.425], [9.492, 10.037, 8.32], [4.679, 1.19, 9.172], [1.118, 3.846, 5.692], [2.835, 2.008, 11.357], [4.97, 4.327, 5.766], [5.515, 1.763, 4.463], [5.169, 7.115, 5.622], [7.181, 10.014, 1.616], [7.047, 8.115, 9.154], [4.238, 4.22, 0.084], [6.764, 4.32, 1.4], [4.224, 6.96, 10.691], [3.196, 5.669, 7.607], [8.334, 5.855, 2.977], [9.438, 0.272, 0.664], [4.154, 9.739, 8.347], [11.216, 8.874, 6.779], [7.45, 1.101, 2.866], [5.774, 8.099, 2.841], [11.277, 4.832, 0.385], [5.001, 10.2, 4.379], [2.769, 9.765, 6.081], [5.839, 5.563, 3.628], [3.032, 7.849, 1.654], [0.48, 3.486, 2.627], [5.014, 9.162, 0.48], [10.947, 6.433, 8.598], [9.729, 10.753, 5.689], [9.203, 3.564, 7.659], [10.215, 8.582, 11.205], [3.456, 2.936, 2.29], [0.106, 7.098, 2.191], [2.423, 0.919, 4.177], [7.228, 7.591, 0.608], [11.38, 11.119, 2.928], [9.76, 8.481, 3.51], [7.959, 5.708, 6.02], [6.877, 1.409, 7.799], [0.062, 1.554, 6.536], [7.41, 3.571, 3.872], [2.694, 2.106, 6.863], [5.319, 1.752, 0.86], [11.258, 2.229, 0.416], [9.358, 3.51, 1.702], [8.13, 1.754, 5.393], [11.149, 6.485, 4.813], [1.678, 10.622, 8.423], [6.607, 2.968, 9.906], [0.939, 3.545, 8.265], [3.301, 5.799, 4.277], [1.066, 8.718, 3.92], [2.168, 8.056, 8.021], [10.017, 1.458, 9.759], [0.507, 11.231, 11.108], [6.222, 5.475, 8.471], [8.675, 5.497, 10.362], [7.039, 0.39, 10.271], [2.909, 10.864, 1.523]], "Si": [[11.205, 7.662, 3.724], [2.672, 9.561, 7.691], [7.086, 4.816, 2.878], [3.679, 8.18, 0.185], [1.164, 2.705, 6.881], [4.797, 5.683, 4.913], [4.055, 2.771, 0.762], [7.099, 1.999, 4.189], [10.908, 3.564, 1.344], [10.645, 0.838, 11.119], [6.272, 1.467, 9.323], [9.72, 9.493, 6.746], [6.31, 8.639, 1.444]]}}, "run_times": ["melt and quench on the learned potential PET-MAD-S 1.6 (with VASP's single points, to correct its pressure), 6 runs (97 to 103 atoms): 4,680 to 7,318 s each on 4 vCPUs (AMD EPYC).", "r²SCAN+rVV10 relaxation in VASP, 6 runs (97 to 103 atoms): 533 to 2,693 s each on 16 vCPUs (AMD EPYC, Intel Xeon).", "r²SCAN response to a field in VASP, 4 runs (97 to 103 atoms): 1,653 to 3,620 s each on 16 vCPUs (AMD EPYC, Intel Xeon).", "r²SCAN+rVV10 force constants in VASP, 4 runs (97 to 103 atoms): 641 to 1,966 s each on 16 vCPUs (AMD EPYC, Intel Xeon).", "r²SCAN+rVV10 elastic constants in VASP, 6 runs (97 to 103 atoms): 1,445 to 2,737 s each on 16 vCPUs (AMD EPYC, Intel Xeon).", "HSE06 levels in VASP, 4 runs (97 to 103 atoms): 301 to 484 s each on 16 vCPUs (AMD EPYC, Intel Xeon).", "r²SCAN optical spectrum in VASP, 4 runs (97 to 103 atoms): 998 to 1,729 s each on 16 vCPUs (AMD EPYC, Intel Xeon)."]}